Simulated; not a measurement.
{"formula": "Pd5Sb", "space_group": "C2/m", "property": "relaxed structure and formation energy", "method": {"name": "r²SCAN", "program": "dft", "known_error": "On alloys and other crystals with few anions or none in our tests, it missed measured formation enthalpies by 0.05 eV per atom and volumes by 1.5% on average. Its competing phases and elements may have used any of our builds. Put on one zero, their energies agreed within 0.13 meV per atom in nine of ten, but about one magnetic run in fifty ended in another state."}, "notes": ["A learned potential took the relaxation's first steps, and DFT finished it. No distortion of lower symmetry was looked for, except any that an order of spins or orbitals brings, so the crystal may be unstable against one.", "The values with spin–orbit coupling rest on a further run, with no atom moved. All the others leave it out.", "The hull is built from a list of measured and predicted phases of these elements, in the same method. Most of those were relaxed by a learned potential and then loosely by DFT, which in a few left the potential's cell as it was.", "In our tests the cohesive energies of 22 transition metals missed by 0.4 eV per atom on average, and a compound carries its elements' errors in proportion.", "The states at the Fermi level are averaged over about 0.1 eV.", "A label such as Pd1 counts that element's sites, in the structure's order.", "The formation energy is relative to fcc Pd (ferromagnetic in r²SCAN, unlike the real metal; the moments lower that metal by about 10 meV per Pd atom) and rhombohedral Sb.", "Our list of phases has no other structure of this formula, so none was compared."], "values": {"formation_energy_eV_per_atom": -0.315, "energy_above_hull_meV_per_atom": 0, "cohesive_energy_eV_per_atom": 4.16, "band_gap_eV": 0.0, "states_at_fermi_level_per_eV_per_atom": 0.47, "unenhanced_sommerfeld_coefficient_mJ_per_K2_per_mol_of_atoms": 1.11, "density_g_per_cm3": 11.38, "volume_Å3_per_atom": 15.9, "magnetic_order": "none", "formation_energy_with_spin_orbit_eV_per_atom": -0.309, "band_gap_with_spin_orbit_eV": 0.0, "states_at_fermi_level_with_spin_orbit_per_eV_per_atom": 0.48, "dimensions_of_bonding": 3, "is_polar": false, "nearest_neighbours_Å": {"Pd–Sb": 2.6}, "neighbours": {"Pd1": "2 Sb at 2.64 Å and 8 Pd at 2.80 to 2.92 Å", "Pd2": "1 Sb at 2.67 Å and 11 Pd at 2.75 to 2.91 Å [cuboctahedron]", "Pd3": "3 Sb (1 at 2.60, 1 at 3.05 and 1 at 3.14 Å) and 10 Pd at 2.80 to 3.23 Å", "Pd4": "2 Sb at 2.67 and 2.72 Å and 10 Pd at 2.75 to 2.89 Å [cuboctahedron]", "Sb": "10 Pd (8 at 2.60 to 2.72 and 2 at 3.05 to 3.14 Å)"}, "lowest_mixture_of_other_formulas": [{"formula": "Pd13Sb2", "space_group": "P-1", "share_of_atoms": 0.5, "formation_energy_eV_per_atom": -0.256, "structure_is_by_analogy": true}, {"formula": "Pd4Sb", "space_group": "P-1", "share_of_atoms": 0.5, "formation_energy_eV_per_atom": -0.353, "structure_is_by_analogy": true}], "energy_above_that_mixture_meV_per_atom": -11}, "structure": {"cell": {"a": 5.695, "b": 7.846, "c": 8.574, "beta": 94.89}, "sites": [["Pd", "4g", 0, 0.2077, 0], ["Pd", "4i", 0.2562, 0, 0.5088], ["Pd", "4i", 0.3132, 0, 0.8476], ["Pd", "8j", 0.0182, 0.2412, 0.6668], ["Sb", "4i", 0.2399, 0, 0.1965]], "relaxed_in": "r²SCAN", "before_relaxation": {"source": "a calculated one, made by putting other elements into a structure from the Materials Project or the Crystallography Open Database and relaxing it with the learned potential PET-OMat", "space_group": "C2/m", "cell": {"a": 5.706, "b": 8.036, "c": 8.58, "beta": 95.92}, "sites": [["Pd", "4g", 0, 0.2068, 0], ["Pd", "4i", 0.2549, 0, 0.5107], ["Pd", "4i", 0.3157, 0, 0.8507], ["Pd", "8j", 0.0189, 0.2424, 0.6675], ["Sb", "4i", 0.2378, 0, 0.1985]]}}, "notes_on_the_results": {"notes": ["The relaxed crystal is itself among the listed phases, one built by analogy with a form of Pd₅As.", "No lower state came from starting with parallel spins."]}, "run_times": {"relaxation_and_ground_state": ["The learned potential PET-MAD, first guess at the structure, which DFT may not use (12 atoms): 13 s on 4 vCPUs (AMD EPYC).", "r²SCAN single point, 2 runs (12 atoms): 18 s (48 k-points, spin-polarised) and 20 s (180 k-points, light settings) on 4 vCPUs (AMD EPYC).", "r²SCAN single point, 3 runs (12 atoms): from 10 s (180 k-points, spin-polarised, light settings) to 17 s (486 k-points) on 16 vCPUs (AMD EPYC), summing to 38 s.", "r²SCAN relaxation (12 atoms, 240 k-points, 6 steps): 22 s on 16 vCPUs (AMD EPYC).", "r²SCAN single point with band energies (12 atoms, 256 k-points, bands at 320 k-points): 25 s on 16 vCPUs (AMD EPYC).", "r²SCAN single point with density of states (12 atoms, 108 k-points, 864-point k-mesh for the density of states): 18 s on 16 vCPUs (AMD EPYC).", "r²SCAN+SOC single point with density of states (12 atoms, 108 k-points, 864-point k-mesh for the density of states): 54 s on 16 vCPUs (AMD EPYC).", "Together these used 45 vCPU-minutes."]}}